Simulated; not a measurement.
{"formula": "MgV2O2F6", "space_group": "P1", "property": "relaxed structure and formation energy", "method": {"name": "r²SCAN+U (U = 1 eV on V)", "program": "dft", "known_error": "On oxides and halides with a U in our tests, it missed measured formation enthalpies by 0.03 eV per atom and volumes by 1% on average. Its competing phases and elements may have used any of our builds. Put on one zero, their energies agreed within 0.13 meV per atom in nine of ten, but about one magnetic run in fifty ended in another state."}, "notes": ["The hull is built from a list of measured and predicted phases of these elements, in the same method. Most of those were relaxed by a learned potential and then loosely by DFT, which in a few left the potential's cell as it was.", "The energies of the metals with a U, and of O₂, F₂ and Cl₂, each have a shift that is fitted to measured formation enthalpies.", "In our tests on fluorides of Cr and Co, the method favoured the metal's higher valence by about 0.2 eV per metal atom, which bears on the energy above the hull.", "A label such as V1 counts that element's sites, in the structure's order.", "The formation energy is relative to hcp Mg, V's fitted energy, O₂'s fitted energy and F₂'s fitted energy.", "The relaxed crystal is itself among the listed phases, one from the Materials Project.", "In our tests on five chlorides and bromides, the gap in r²SCAN with a U was up to 1.5 eV too narrow. We have tested no fluoride, whose gap may be several eV too narrow.", "r²SCAN+U can choose the wrong magnetic order, or give one to a crystal that really has none.", "A U can give moments to a compound with one d electron that really has none, as it does the metal SrVO₃, and VO₂, whose ions really pair."], "caution": "Some of these results are doubtful; see the notes after them.", "structure": {"cell": {"a": 5.209, "b": 5.329, "c": 5.935, "alpha": 64.81, "beta": 88.24, "gamma": 87.64}, "sites": [["Mg", "1a", 0, 0, 0], ["V", "1a", 0.3053, 0.0423, 0.4454], ["V", "1a", 0.7889, 0.498, 0.435], ["O", "1a", 0.5473, 0.2232, 0.4561], ["O", "1a", 1.043, 0.3281, 0.3895], ["F", "1a", -0.0245, 0.8328, 0.3881], ["F", "1a", 0.1847, 0.8766, 0.7798], ["F", "1a", 0.3009, 0.1269, 0.1005], ["F", "1a", 0.4818, 0.6966, 0.5032], ["F", "1a", 0.7285, 0.731, 0.0929], ["F", "1a", 0.8267, 0.3346, 0.7902]], "relaxed_in": "r²SCAN+U (U = 1 eV on V)", "before_relaxation": {"source": "a calculated one from the Materials Project", "space_group": "P1", "cell": {"a": 5.386, "b": 5.434, "c": 6.024, "alpha": 64.72, "beta": 89.48, "gamma": 87.68}, "sites": [["Mg", "1a", 0, 0, 0], ["V", "1a", 0.2838, 0.0594, 0.4456], ["V", "1a", 0.7694, 0.5051, 0.4359], ["O", "1a", 0.4858, 0.2844, 0.4532], ["O", "1a", 0.9834, 0.2932, 0.3902], ["F", "1a", 0.0208, 0.7911, 0.3894], ["F", "1a", 0.1831, 0.8793, 0.7839], ["F", "1a", 0.2814, 0.1516, 0.0978], ["F", "1a", 0.527, 0.7563, 0.5029], ["F", "1a", 0.7217, 0.7511, 0.0921], ["F", "1a", 0.819, 0.3304, 0.7911]]}}, "values": {"formation_energy_eV_per_atom": -3.071, "energy_above_hull_meV_per_atom": 73, "band_gap_eV": 1.1, "gap_is_direct": false, "least_direct_gap_eV": 1.17, "density_g_per_cm3": 3.04, "volume_Å3_per_atom": 13.54, "magnetic_order": "ferromagnetic", "kind_of_order_is_decided_in_this_method": false, "net_moment_μB_per_formula_unit": 2.0, "dimensions_of_bonding": 3, "is_polar": true, "nearest_neighbours_Å": {"V–O": 1.64, "Mg–F": 1.89, "V–F": 1.89}, "neighbours": {"Mg": "5 F at 1.89 to 2.09 Å", "V1": "2 O at 1.64 and 1.93 Å and 4 F (3 at 1.89 to 1.92 and 1 at 2.20 Å) [VO₂F₄ octahedron, uneven bonds, angles 73 to 103°]", "V2": "2 O at 1.65 and 1.93 Å and 4 F at 1.90 to 2.01 Å [VO₂F₄ octahedron, uneven bonds, angles 78 to 96°]", "O1 and O2": "2 V (1 at 1.64 to 1.65 and 1 at 1.93 Å) (161 to 169° apart)", "F1": "2 V at 1.98 and 2.20 Å and 1 Mg at 2.09 Å", "F2, F3, F5 and F6": "1 V at 1.89 to 1.92 Å and 1 Mg at 1.89 to 1.95 Å", "F4": "2 V at 1.92 and 2.01 Å (148° apart)"}, "shortest_distances_of_other_pairs_Å": {"Mg–V": 3.04, "V–V": 3.53}, "lowest_mixture_of_other_formulas": [{"formula": "VOF2", "space_group": "Cc", "share_of_atoms": 0.727, "formation_energy_eV_per_atom": -2.88, "structure_is_from": "our own calculations"}, {"formula": "MgF2", "space_group": "P4_2/mnm", "share_of_atoms": 0.273, "formation_energy_eV_per_atom": -3.849, "structure_is_from": "the Materials Project"}], "energy_above_that_mixture_meV_per_atom": 73}, "notes_on_the_results": {"notes": ["DFT reaches this structure both by itself and after a learned potential has taken the relaxation's first steps. No distortion of lower symmetry was looked for, except any that an order of spins or orbitals brings, so the crystal may be unstable against one.", "The crystal's relaxation moved far from the starting structure.", "Through its 5 F, Mg shares edges with 2 V, and corners with 2 V. Through its 2 O and 4 F, each V shares an edge with 1 Mg, and corners with 1 Mg and 4 V (V–O/F–V 148 to 169°).", "Another structure of this formula, one from the Materials Project in space group P1 too but with its atoms arranged differently, lies 11 meV per atom below the crystal. That structure has a formation energy of −3.082 eV per atom and 13.7 Å³ per atom, and is listed with 11 atoms in its primitive cell. On its own mesh of k-points, that structure's gap is 1.2 eV in r²SCAN+U (a full calculation may find another magnetic order, and a gap that differs by about 1 eV).", "The magnetic order is undecided, since the lowest states are too close to rank with confidence.", "Occupations of the d shells' natural orbitals, out of 1 for each spin, with U = 1 eV on V: V1, majority 0.95, 0.34, 0.32, 0.27, 0.22 and minority 0.28, 0.22, 0.20 × 2, 0.09; V2, majority 0.96, 0.35, 0.30, 0.27, 0.22 and minority 0.29, 0.22, 0.19 × 2, 0.09.", "The electrons with a U may settle in several states, and this is the lowest that a search found in this cell.", "The band gap is indirect, from the zone-boundary point k = (0, 0.5, 0) to a point near k = (0, 0.14, 0.5). Both edges of the gap belong to the majority spin. The least direct gap within one spin lies at a point near k = (0.02, −0.21, 0.3). Here k is in the reciprocal axes of the conventional cell."]}, "run_times": {"relaxation_and_ground_state": ["The learned potential PET-OMat, first guess at the structure, which DFT may not use (11 atoms): 15 s on 4 vCPUs (AMD EPYC).", "r²SCAN+U single point, 13 runs (11 atoms): from 11 s (72 k-points, light settings) to 24 s (72 k-points, spin-polarised) on 4 vCPUs (AMD EPYC), summing to 4.0 min.", "r²SCAN+U single point, 20 runs (spin-polarised): from 6 s (22 atoms, 36 k-points, light settings) to 36 s (22 atoms, 144 k-points) on 16 vCPUs (AMD EPYC), summing to 4.8 min.", "r²SCAN+U search for the lowest filling of the orbitals, 3 runs (11 atoms, 3×3×3 k-mesh, spin-polarised, light settings): 14 to 17 s each on 4 vCPUs (AMD EPYC), summing to 46 s.", "r²SCAN+U relaxation, 3 runs (spin-polarised): from 14 s (11 atoms, 48 k-points, 9 steps) to 33 s (22 atoms, 36 k-points, 7 steps) on 16 vCPUs (AMD EPYC), summing to 69 s.", "r²SCAN+U single point with band energies, 2 runs (11 atoms, 288 k-points, spin-polarised): 23 s (bands at 59 k-points) and 36 s (bands at 203 k-points) on 16 vCPUs (AMD EPYC).", "Together these used 2.2 vCPU-hours."]}}